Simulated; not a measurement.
{"formula": "SrAuAl4Ge2", "space_group": "R-3m", "property": "surface energy and work function", "of": {"face": "(1 0 -1 1)", "terminations": ["Al, with Ge at 0.28 Å beneath it as cut", "Sr, with Al at 0.70 Å beneath it as cut"]}, "method": {"name": "r²SCAN on a slab", "program": "dft", "known_error": "In our r²SCAN tests, work functions were 0.2 eV too low on average and up to 0.7 (37 faces of 16 crystals), and five elements' mean surface energies within 21% of measurement; compounds' are untested."}, "notes": ["The surface stress is rough: in our test on one face of a metal, it went from 0.8 to 1.9 N/m with the mesh and the thickness.", "The cut breaks 6.4 Sr–Ge (3.18 Å), 4.3 Al–Ge (2.58 Å) and 4.3 Au–Al (2.59 Å) bonds per nm², besides 8.6 Al–Al (2.99 to 3.01 Å) contacts, for the two new faces together.", "The slab's two sides differ, so its energy and stress are their means, and any pair of numbers is in the order of the terminations.", "The slab is bare and stoichiometric. A learned potential (PET-OMat) chose its cut and starting positions, from which r²SCAN relaxed it, with its middle held. A reconstruction may have been missed, and no other thickness was tried.", "The values leave out spin–orbit coupling."], "structure": {"cell": {"a": 4.213, "c": 33.104}, "sites": [["Sr", "3a", 0, 0, 0], ["Au", "3b", 0, 0, 0.5], ["Al", "6c", 0, 0, 0.1934], ["Al", "6c", 0, 0, 0.4209], ["Ge", "6c", 0, 0, 0.2714]], "relaxed_in": "r²SCAN", "starting_structure": "a calculated one, made by putting other elements into a structure from the Materials Project or the Crystallography Open Database and relaxing it with the learned potential PET-OMat", "slab": {"atoms": 24, "thickness_A": 10.9, "surface_cell": {"a": 4.21, "b": 11.3, "gamma": 100.7}}}, "values": {"mean_surface_energy_J_per_m2": 1.1, "work_function_eV": [4.76, 2.91], "mean_tensile_surface_stress_averaged_over_directions_N_per_m": 0.6, "outer_atoms_move_out_from_slab_middle_A": [{"Al": -0.12}, {"Sr": -0.1}]}, "ground_state": {"method": "r²SCAN", "program": "dft", "energy_above_hull_meV_per_atom": 0, "magnetic_order": "none"}, "notes_on_the_results": {"notes": ["Another cut of this face gives 1.05 J/m²."]}, "run_times": {"this_property": ["The learned potential PET-OMat, first guess at the structure, which DFT may not use (8 atoms): 10 s on 4 vCPUs (AMD EPYC).", "The learned potential PET-OMat, screening and relaxations of candidate slabs, 3 runs (at most 112 atoms): from 21 s (1 face) to 4.4 min (14 faces) on 16 vCPUs, summing to 5.6 min.", "r²SCAN relaxation in a fixed cell, 4 runs (cell with vacuum): from 13 s (16 atoms, 45 k-points, 6 steps) to 83 s (24 atoms, 36 k-points, 6 steps) on 16 vCPUs, summing to 3.4 min.", "r²SCAN single point, 8 runs: from 13 s (16 atoms, 104 k-points, cell with vacuum) to 3.0 min (48 atoms, 35 k-points, cell with vacuum) on 16 vCPUs, summing to 8.5 min.", "Together these used 4.7 vCPU-hours.", "These runs were for 4 cuts of its faces together."]}}